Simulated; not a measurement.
{"formula": "ScF3", "space_group": "Pm-3m", "property": "the elastic constants, and the bulk, shear and Young's moduli, in a hybrid", "method": {"name": "small strains in a hybrid, starting from the crystal as relaxed in PBE0", "program": "dft", "run_in": "PBE0", "as_run": ["The DFT code strained the relaxed crystal in PBE0. Its stresses are corrected for a coarse k-mesh by runs of r²SCAN."], "in_general": "The crystal is strained slightly along each independent direction, in the hybrid that relaxed it and its own magnetic order. Each cell's atoms are relaxed on a coarse k-mesh, and r²SCAN's change of stress on a fine one corrects for that, except in a magnetic or correlated insulator, or where a strain nearly closes r²SCAN's gap. The moduli are Hill's means at 0 K. The DFT code relaxes the crystal and each strained cell's atoms, and gives the stresses. Our own scripts combine them and fit the constants."}, "notes": ["The DFT code strained the relaxed crystal in PBE0. Its stresses are corrected for a coarse k-mesh by runs of r²SCAN."], "caution": "Some of these results are doubtful; see the notes after them.", "structure": {"cell": {"a": 4.033}, "sites": [["Sc", "1a", 0, 0, 0], ["F", "3d", 0.5, 0, 0]], "relaxed_in": "PBE0", "starting_structure": "a measured one from the Crystallography Open Database"}, "values": {"bulk_modulus_in_GPa": 98, "shear_modulus_in_GPa": 44, "Young's_modulus_in_GPa": 114}, "notes_on_the_results": {"notes": ["Elastic constants in GPa (atoms relaxed under strains of about 1%): C₁₁ = 254, C₁₂ = 19.6, C₄₄ = 19.4.", "A polycrystal, by Hill's mean: bulk modulus 97.5 GPa, shear modulus 43.8 GPa, Young's modulus 114 GPa, Poisson's ratio 0.30. The crystal is so anisotropic that the mean is only a rough guide, since Reuss's and Voigt's bounds put the shear modulus between 29.1 and 58.4 GPa.", "Held at the hybrid's lattice and not its own, and with its atoms relaxed, r²SCAN gives a bulk modulus of 97.8 GPa and a shear modulus of 43.8 GPa."]}, "run_times": {"this_calculation": ["r²SCAN relaxation in a fixed cell for the elastic constants, 3 runs (4 atoms, 7×7×7 k-mesh, 1 step): 2 to 4 s each on 4 vCPUs (AMD EPYC), summing to 10 s.", "PBE0 relaxation in a fixed cell for the elastic constants, 2 runs (4 atoms, 54 k-points, 1 step): 4 s each on 16 vCPUs (AMD EPYC).", "r²SCAN single point for the elastic constants, 4 runs (4 atoms): from 2 s (54 k-points) to 3 s (7×7×7 k-mesh) on 4 vCPUs (Intel Xeon), summing to 10 s.", "Together these used 3.5 vCPU-minutes."]}}